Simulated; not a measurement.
{"formula": "Cs3Sb2I9", "space_group": "P-3m1", "property": "relaxed structure and ground state", "method": {"name": "optB88-vdW", "program": "VASP 6.6.1", "in_general": "The crystal is relaxed with density functional theory in VASP, a plane-wave PAW code, using optB88-vdW, a nonlocal van der Waals functional, with spin. DFT starts from a learned potential's guess (PET-MAD or PET-OMat) where that lies near the starting structure, and from the starting structure too where the guess goes far. A few collinear magnetic orders are tried wherever a moment survives, and the relaxation keeps the starting symmetry unless such an order lowers it. All this is at 0 K, for perfectly ordered crystals, without zero-point energy, spin–orbit coupling or a Hubbard U. VASP gives the energies, forces and stresses, and our own optimiser moves the atoms and the cell, with the stress corrected for the finite cutoff.", "caveats": ["Spin–orbit coupling, which is left out, may narrow this gap. In our tests on 207 iodides, pooled over methods from PBE and r²SCAN to hybrids and G₀W₀, it took 0.2 eV off the gap in the median, and up to 0.5."]}, "structure": {"cell": {"a": 8.425, "c": 10.421}, "sites": [["Cs", "1a", 0, 0, 0], ["Cs", "2d", "1/3", "2/3", 0.329], ["Sb", "2d", "1/3", "2/3", 0.8089], ["I", "3e", 0.5, 0, 0], ["I", "6i", 0.164, 0.836, 0.6602]], "relaxed_in": "optB88-vdW", "starting_structure": "a measured one from the Crystallography Open Database", "before_relaxation": {"space_group": "P-3m1", "cell": {"a": 8.435, "c": 10.39}, "sites": [["Cs", "1a", 0, 0, 0], ["Cs", "2d", "1/3", "2/3", 0.3257], ["Sb", "2d", "1/3", "2/3", 0.8096], ["I", "3e", 0.5, 0, 0], ["I", "6i", 0.1677, 0.8323, 0.6608]]}}, "values": {"volume_Å3_per_atom": 45.76, "density_g_per_cm3": 4.63, "formation_energy_eV_per_atom": -0.949, "band_gap_eV": 1.37, "least_direct_gap_eV": 1.42, "magnetic_order": "none"}, "measured": ["Measured at an unlisted temperature: a = 8.435 Å and c = 10.390 Å (Zhurnal Strukturnoi Khimii 40, 705, 1999; COD 1520793). The relaxed volume is 0.1% larger. In the measured cell, the relaxed fractional coordinates put every atom within 0.06 Å of its measured place."], "notes_on_the_results": {"notes": ["Relaxed Cs₃Sb₂I₉: space group P-3m1, 14 atoms in the primitive cell, 45.76 Å³ per atom, 4.63 g/cm³", "Neighbours: Cs1 has 12 I (6 at 4.21 and 6 at 4.27 Å) [CsI₁₂ cuboctahedron]. Cs2 has 12 I (3 at 4.20, 6 at 4.21 and 3 at 4.25 Å) [CsI₁₂ cuboctahedron]. Sb has 6 I (3 at 2.92 and 3 at 3.14 Å) [SbI₆ octahedron, angles 84 to 94°]. I1 has 2 Sb at 3.14 Å (180° apart) and 4 Cs (2 at 4.20 and 2 at 4.21 Å). I2 has 1 Sb at 2.92 Å and 4 Cs (2 at 4.21, 1 at 4.25 and 1 at 4.27 Å).", "Formation energy: −0.949 eV per atom, from bcc Cs (space group Im-3m), rhombohedral Sb (space group R-3m) and solid I₂ (space group Cmce).", "Magnetism: no moments survive from a start with parallel spins.", "Band gap (optB88-vdW): 1.37 eV, indirect, from a point near k = (0.15, 0.1, 0.01) to Γ. At their nearest, the two edges' k-points lie 0.19 Å⁻¹ apart. The least direct gap is 1.42 eV, at Γ. Spin–orbit coupling, which is left out, may narrow this gap. In our tests on 207 iodides, pooled over methods from PBE and r²SCAN to hybrids and G₀W₀, it took 0.2 eV off the gap in the median, and up to 0.5. Here k is in the reciprocal axes of the conventional cell."]}, "run_times": {"this_calculation": ["VASP, optB88-vdW single point (14 atoms, 9 k-points, spin-polarised, light settings): 2.0 min on 16 vCPUs (AMD EPYC).", "The learned potential PET-OMat, finite-difference Hessian to precondition DFT's relaxation, 2 runs (14 atoms): 8 to 11 s each on 4 vCPUs (AMD EPYC).", "VASP, optB88-vdW relaxation, 2 runs (14 atoms): 4.8 min (36 k-points, 3 steps) and 6.9 min (9 k-points, 5 steps) on 16 vCPUs (AMD EPYC).", "VASP, optB88-vdW single point with band energies (14 atoms, 18 k-points, bands at 80 k-points): 9.8 min on 16 vCPUs (AMD EPYC).", "Together these used 6.3 vCPU-hours."]}}